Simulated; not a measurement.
{"formula": "AgAlGeO4", "space_group": "I-4", "property": "phonon spectrum", "method": {"name": "harmonic phonons by finite displacements in r²SCAN", "program": "The DFT code for the forces and phonopy 4.13 for the interpolation, with our own scripts for the force constants and sums", "known_error": "In our tests of r²SCAN on insulators without moments, the highest optical frequency at Γ, without any longitudinal shift, was typically 1.3% from the measured one (91 crystals) and the entropy at 298 K 1.2% (62), with nine in ten within about 6 and 4%, but one soft polar mode was 30% too low."}, "notes": ["The force constants are from frozen waves at 10 distinct wavevectors, on a superlattice that is at least 14 Å across.", "The LO–TO splitting is from Born charges and ε∞ found by perturbation theory with r²SCAN.", "The optical frequencies at Γ are without the shift of the longitudinal modes.", "The sums over the modes are given whether or not the crystal survives to each temperature, and leave out anharmonicity and thermal expansion.", "An instability between the calculated wavevectors could be missed, as could a weak one to a uniform strain.", "The Debye temperature is that of a Debye spectrum with the same mean frequency, and can lie far from the usual one, which rests on the sound waves.", "The dispersion's lines are in the reciprocal axes of the conventional cell, and run from Γ up to the wave that doubles the primitive cell. A point with * is interpolated, which is least sure for the lowest branches, and can make a real mode imaginary. At ζ = 0 the longitudinal modes have their shift for that direction.", "Wavevectors q are in the reciprocal axes of the conventional cell.", "The remaining notes are on the crystal's structure and ground state.", "r²SCAN puts Cu's and Ag's filled d levels too high, so such a compound's gap is typically 0.8 to 1.5 eV too narrow, and can close."], "values": {"has_imaginary_modes": false, "highest_frequency_cm-1": 924, "optical_frequencies_at_gamma_cm-1": [72, 95, 95, 204, 204, 301, 304, 338, 338, 381, 423, 553, 582, 582, 833, 848, 848, 884], "highest_longitudinal_frequency_at_gamma_cm-1": 924, "frequencies_at_zone_boundary_cm-1": {"q = (1/2, 0, 1/2)": [37, 61, 75, 97, 106, 161, 218, 232, 254, 280, 320, 333, 391, 444, 553, 577, 635, 836, 848, 889, 915], "q = (1/2, 1/2, 0)": [47, 64, 75, 103, 141, 164, 186, 241, 265, 274, 291, 335, 398, 469, 541, 603, 605, 833, 844, 890, 918], "q = (0, 0, 1)": [53, 53, 60, 114, 114, 211, 225, 225, 242, 304, 304, 336, 353, 504, 517, 609, 609, 846, 846, 900, 913]}, "dispersion_cm-1": {"(ζ, 0, 0)": {"ζ = 0": [0, 0, 0, 72, 95, 102, 204, 210, 301, 304, 338, 366, 381, 423, 553, 582, 631, 833, 848, 884, 924], "ζ = 1/4*": [33, 42, 67, 89, 98, 113, 194, 216, 282, 302, 331, 356, 387, 430, 558, 573, 637, 833, 849, 887, 920], "ζ = 1/2": [51, 65, 81, 102, 131, 149, 190, 219, 256, 296, 324, 338, 387, 448, 544, 579, 642, 836, 848, 890, 915], "ζ = 3/4*": [53, 68, 74, 100, 134, 178, 206, 221, 274, 282, 315, 331, 371, 479, 523, 599, 629, 842, 846, 894, 914], "ζ = 1": [53, 53, 60, 114, 114, 211, 225, 225, 242, 304, 304, 336, 353, 504, 517, 609, 609, 846, 846, 900, 913]}, "(ζ, ζ, 0)": {"ζ = 0": [0, 0, 0, 72, 95, 102, 204, 210, 301, 304, 338, 366, 381, 423, 553, 582, 631, 833, 848, 884, 924], "ζ = 1/8*": [28, 29, 56, 77, 100, 105, 202, 210, 296, 299, 332, 357, 391, 428, 556, 579, 631, 833, 847, 886, 923], "ζ = 1/4": [41, 51, 84, 97, 105, 128, 189, 227, 281, 284, 321, 347, 397, 443, 558, 575, 628, 833, 846, 889, 920], "ζ = 3/8*": [46, 66, 76, 103, 129, 153, 185, 251, 256, 270, 307, 338, 398, 461, 548, 587, 619, 833, 844, 890, 919], "ζ = 1/2": [47, 64, 75, 103, 141, 164, 186, 241, 265, 274, 291, 335, 398, 469, 541, 603, 605, 833, 844, 890, 918]}, "(0, 0, ζ)": {"ζ = 0": [0, 0, 0, 83, 95, 95, 204, 204, 304, 338, 338, 343, 423, 423, 553, 582, 582, 848, 848, 884, 920], "ζ = 1/4*": [26, 26, 45, 90, 98, 98, 206, 206, 304, 334, 334, 339, 398, 449, 550, 586, 586, 848, 848, 886, 920], "ζ = 1/2": [43, 43, 61, 106, 106, 125, 211, 211, 296, 323, 323, 333, 376, 472, 540, 596, 596, 847, 847, 891, 917], "ζ = 3/4*": [51, 51, 61, 112, 112, 174, 220, 220, 270, 310, 310, 334, 360, 492, 527, 605, 605, 846, 846, 897, 914], "ζ = 1": [53, 53, 60, 114, 114, 211, 225, 225, 242, 304, 304, 336, 353, 504, 517, 609, 609, 846, 846, 900, 913]}}, "density_of_states": {"bin_width_cm-1": 50, "percent_of_modes": [4, 13, 9, 6, 6, 9, 9, 5, 2, 3, 3, 6, 5, 0, 0, 0, 10, 5, 5]}, "mean_frequency_cm-1": 394, "mean_frequency_by_element_cm-1": {"Ag": 77, "Al": 472, "Ge": 296, "O": 478}, "debye_temperature_of_the_mean_frequency_K": 756, "widest_gap_cm-1": 191, "branch_groups": [{"branches": 14, "range_cm-1": [0, 504], "kinetic_energy_percent": {"O": 52, "Ag": 21, "Ge": 17, "Al": 10}}, {"branches": 3, "range_cm-1": [517, 642], "kinetic_energy_percent": {"O": 46, "Al": 40, "Ge": 13}}, {"branches": 2, "range_cm-1": [833, 849], "kinetic_energy_percent": {"O": 82, "Al": 11}}, {"branches": 1, "range_cm-1": [884, 900], "kinetic_energy_percent": {"O": 92}}, {"branches": 1, "range_cm-1": [913, 924], "kinetic_energy_percent": {"O": 83, "Al": 16}}], "zero_point_energy_meV_per_atom": 73.3, "vibrational_free_energy_meV_per_atom": {"50 K": 73, "100 K": 70, "200 K": 59, "298 K": 40, "600 K": -53, "1000 K": -229}, "vibrational_entropy_J_per_K_mol_atoms": {"50 K": 2.7, "100 K": 7.2, "200 K": 15.2, "298 K": 21.7, "600 K": 36.1, "1000 K": 48.0}, "isochoric_heat_capacity_J_per_K_mol_atoms": {"50 K": 4.5, "100 K": 8.7, "200 K": 14.5, "298 K": 18.1, "600 K": 22.5, "1000 K": 24.0}, "isochoric_specific_heat_at_298_K_J_per_g_K": 0.466, "mean_on_site_force_constant_N_per_m": {"Ag": 51, "Al": 437, "Ge": 606, "O": 289}, "rms_displacement_along_one_axis_at_298_K_Å": {"Ag": 0.134, "Al": 0.085, "Ge": 0.086, "O": 0.106}, "rms_displacement_along_one_axis_at_0_K_Å": {"Ag": 0.049, "Al": 0.045, "Ge": 0.038, "O": 0.06}, "rms_displacement_by_axis_at_298_K_Å": {"Ag": {"c": 0.164, "perpendicular to c": 0.116}, "Al": {"c": 0.09, "perpendicular to c": 0.082}, "Ge": {"c": 0.088, "perpendicular to c": 0.085}, "O": {"c": 0.116, "perpendicular to c": 0.101}}}, "structure": {"cell": {"a": 5.059, "c": 7.82}, "sites": [["Ag", "2a", 0, 0, 0], ["Al", "2b", 0, 0, 0.5], ["Ge", "2c", 0, 0.5, 0.25], ["O", "8g", 0.1417, 0.2533, 0.3764]], "relaxed_in": "r²SCAN", "starting_structure": "a calculated one from the Alexandria database"}, "ground_state": {"method": "r²SCAN", "program": "dft", "energy_above_hull_meV_per_atom": 63, "magnetic_order": "none"}, "notes_on_the_results": {"notes": ["The zone's boundary is listed only where a wave doubles the cell. The softest mode there has 67% of its kinetic energy on Ag, 15% on Ge and 14% on O, and moves the atoms mostly along c. Ag moves furthest."]}, "run_times": {"this_property": ["r²SCAN single point, 13 runs (7 atoms, 256 k-points): 16 to 25 s each on 4 vCPUs (Intel Xeon), summing to 4.8 min.", "r²SCAN single point, 104 runs: from 6 s (14 atoms, 128 k-points) to 48 s (28 atoms, 64 k-points) on 16 vCPUs, summing to 35 min.", "r²SCAN DFPT permittivity and Born charges with their ground state (7 atoms, 144 k-points, further k-points of its own for the field's response): 10 s on 16 vCPUs (AMD EPYC).", "phonopy, phonon spectrum and thermal properties from given force constants (7 atoms): 3 s on 4 vCPUs (AMD EPYC).", "phonopy, phonon density of states from given force constants (7 atoms): 3 s on 4 vCPUs (AMD EPYC).", "phonopy, phonon dispersion from given force constants (7 atoms): 2 s on 4 vCPUs (AMD EPYC).", "Together these used 9.6 vCPU-hours."]}}